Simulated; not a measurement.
{"formula": "Cs2NaVS4", "space_group": "P2_1/m", "property": "refractive index and optical absorption", "method": {"name": "r²SCAN+rVV10 by independent particles, moved to HSE06's gap, without excitons, local fields, phonons or spin–orbit coupling", "program": "dft", "known_error": "In our tests on 54 crystals with direct gaps over 1.2 eV, it missed the refractive index measured below the gap by 3% on average, while Abbe numbers were about a quarter too high, and absorption near the edge was often only half the measured."}, "notes": ["The onsets share the error of HSE06's gap. We have no test on such crystals, and in our tests on other compounds of early transition metals HSE06 was usually wider than the measured gap, mostly an edge of absorption, by 0.4 to 1.0 eV.", "Coordinates of k are in the reciprocal axes of the conventional cell.", "The remaining notes are on the crystal's structure and ground state.", "The gap in r²SCAN+rVV10 is typically 20 to 30% too narrow, by our tests."], "values": {"refractive_index_at_long_wavelengths": 2.15, "electronic_permittivity": 4.6, "refractive_index_at_589_nm": 2.36, "refractive_index_at_589_nm_by_polarisation": {"at 22° from a": 2.33, "along b": 2.37, "at 22° from c": 2.38}, "birefringence_at_long_wavelengths": 0.036, "birefringence_at_589_nm": 0.05, "abbe_number": null, "onset_of_direct_absorption_at_1_per_μm_eV": 2.7, "onset_above_band_gap_eV": 0.07, "onset_of_direct_absorption_at_10_per_μm_eV": 2.88, "direct_absorption_at_589_nm_per_μm": 0, "efficiency_of_an_ideal_solar_cell_0.5_μm_thick_by_direct_absorption_percent": 8.5}, "structure": {"cell": {"a": 7.009, "b": 7.125, "c": 9.632, "beta": 90.25}, "sites": [["Cs", "2e", 0.1117, 0.25, 0.1669], ["Cs", "2e", 0.6964, 0.25, 0.5074], ["Na", "2e", 0.5971, 0.25, 0.9664], ["V", "2e", 0.2155, 0.25, 0.7428], ["S", "2e", 0.196, 0.25, 0.5222], ["S", "2e", 0.9325, 0.25, 0.8262], ["S", "4f", 0.3683, 0.0038, 0.811]], "relaxed_in": "r²SCAN+rVV10", "starting_structure": "a guess, made by putting other elements into another crystal's structure, and relaxing or resizing it with learned potentials"}, "ground_state": {"method": "r²SCAN+rVV10", "program": "dft", "energy_above_hull_meV_per_atom": 0, "magnetic_order": "none"}, "notes_on_the_results": {"notes": ["Every transition is moved up by 0.74 eV, which makes the least direct gap 2.70 eV, as in HSE06. The band gap in HSE06 is 2.64 eV, and without phonons nothing is absorbed between the two.", "The transition across r²SCAN+rVV10's least direct gap, at a point near k = (0.38, 0, −0.34), is weak: its Kane energy 2|p|²/m is 0.44 eV, as a mean over polarisations. No transition at that point up to 3.0 eV higher has a mean Kane energy of 1 eV.", "Some polarisation reaches 1 per μm at 2.70 eV, and at 2.86 eV all of them do, a spread of 0.16 eV. The first polarisation lies along b and the last at 28° from a, 90° apart.", "Up to 10 eV, the mean ε₂, smoothed by 0.1 eV, has 6 peaks, of which the lowest in energy and the most prominent are 5.5 at 3.1 eV, 5.5 at 4.1 eV, 4.0 at 5.9 eV and 3.4 at 8.8 eV.", "The mean index rises by 0.2939 from 656 to 486 nm, for an Abbe number of 4.6, which doesn't count, since the crystal absorbs at or near those wavelengths.", "Sunlight (AM1.5G) offers 4.6 mA/cm² above the band gap of 2.64 eV, of which a film 500 nm thick on a mirror, with no reflection at its front, absorbs 4.0 by direct transitions. With only the radiative loss of a perfect absorber with that gap, a film's efficiency would be 8.5%."]}, "run_times": {"this_property": ["HSE06 single point with band energies (16 atoms, 24 k-points, bands at 7 k-points): 21 s on 32 vCPUs (Intel Xeon).", "r²SCAN+rVV10 single point with independent-particle optics (16 atoms, 36 k-points, 18-point k-mesh for the optics, 159 bands, k·p interpolation between the k-points): 57 s on 4 vCPUs (Intel Xeon).", "r²SCAN+rVV10 single point with independent-particle optics (16 atoms, 36 k-points, 1 k-point for the optics, 41 empty bands): 44 s on 4 vCPUs (Intel Xeon).", "Together these used 18 vCPU-minutes."]}}